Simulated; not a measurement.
{"formula": "RbPHS3", "space_group": "C2/m", "property": "band gap", "method": {"name": "HSE06, without phonons or spin–orbit coupling, but for the values that name the coupling", "program": "dft", "known_error": "In our tests on 150 semiconductors to which it gave 1 to 4 eV, HSE06 missed the measured gap by 0.3 eV on average, and was up to about 1 eV too narrow in ionic ones."}, "notes": ["Coordinates of k are in the reciprocal axes of the conventional cell."], "values": {"band_gap_eV": 3.36, "gap_type": "indirect", "valence_top_at": "zone-boundary point k = (0, 0, 0.5)", "conduction_bottom_at": "Γ", "least_direct_gap_eV": 3.43, "least_direct_gap_at": "Γ", "band_gap_with_spin_orbit_eV": 3.36}, "structure": {"cell": {"a": 12.401, "b": 7.127, "c": 6.65, "beta": 103.97}, "sites": [["Rb", "4i", 0.1966, 0, 0.6951], ["P", "4i", 0.4721, 0, 0.3249], ["H", "4g", 0, 0.2741, 0], ["S", "4i", 0.3077, 0, 0.2341], ["S", "8j", 0.0476, 0.2618, 0.2523]], "relaxed_in": "r²SCAN", "starting_structure": "a calculated one from the Alexandria database"}, "ground_state": {"method": "r²SCAN", "program": "dft", "energy_above_hull_meV_per_atom": 0, "band_gap_eV": 2.62, "magnetic_order": "none"}, "notes_on_the_results": {"notes": ["Spin–orbit coupling doesn't change the gap in r²SCAN on this structure, and so is taken not to change HSE06's."]}, "run_times": {"this_property": ["HSE06 single point with band energies (12 atoms, 48 k-points, bands at 4 k-points): 20 s on 16 vCPUs (Intel Xeon).", "r²SCAN+SOC single point with band energies (12 atoms, 48 k-points, with a search for the band edges over many further k-points): 5 s on 16 vCPUs (AMD EPYC).", "Together these used 6.7 vCPU-minutes.", "Of these, the runs added for a study of the band edges with spin–orbit coupling (methods run: r²SCAN+SOC) used 80 vCPU-seconds.", "A calculation may also rest on runs that weren't added for it."]}}